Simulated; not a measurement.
{"formula": "BaRuIrO6", "space_group": "P312", "property": "band gap and magnetic moments under pressure", "method": {"name": "r²SCAN, from cells of slightly less and more volume with the shape and atoms relaxed, at 0 K", "program": "The DFT code (and the DFT code for the ground state's spin–orbit coupling)", "known_error": "In our tests of r²SCAN on nine mostly stiff crystals without moments, the gap's dE/d ln V was on average 1.0 eV from the measured one and its dE/dP 7 meV per GPa, though a soft crystal's error per GPa can be many times that, and those tests say nothing of a magnet's slopes."}, "notes": ["The remaining notes are on the crystal's structure and ground state.", "The ground state's two gaps alone don't show whether spin–orbit coupling has inverted the bands.", "With spin–orbit coupling a gap in r²SCAN is usually too narrow, unless the bands are inverted, so it needn't be nearer the real one than the gap without.", "The magnetic orders were compared without spin–orbit coupling, which is strong on Ru and Ir, and can change which is lowest.", "r²SCAN can choose the wrong magnetic order, or give one to a crystal that really has none."], "caution": "Some of these results are doubtful; see the notes after them.", "structure": {"cell": {"a": 5.289, "c": 5.586}, "sites": [["Ba", "1a", 0, 0, 0], ["Ru", "1d", "1/3", "2/3", 0.5], ["Ir", "1f", "2/3", "1/3", 0.5], ["O", "6l", 0.0018, 0.3897, 0.6896]], "relaxed_in": "r²SCAN", "starting_structure": "a calculated one from the Alexandria database"}, "values": {"gap_slope_with_pressure_meV_per_GPa": -6.2, "gap_slope_with_log_volume_eV": 0.53, "least_direct_gap_slope_with_log_volume_eV": 0.13, "log_moment_slope_with_log_volume": 0.47, "hydrostatic_bulk_modulus_GPa": 85.4}, "ground_state": {"method": "r²SCAN", "program": "The DFT code, and the DFT code for spin–orbit coupling, in r²SCAN's locally collinear form", "energy_above_hull_meV_per_atom": 14, "band_gap_eV": 0.55, "band_gap_with_spin_orbit_eV": 0.11, "magnetic_order": "antiferromagnetic"}, "notes_on_the_results": {"notes": ["With 2% less and more volume (steps of 0.02 in ln V), and the shape and atoms relaxed, in the same magnetic order, the pressure changes by +1.77 and −1.65 GPa, which is a bulk modulus of 85.4 GPa. Each 1% of volume changes a by 0.14% and c by 0.73%.", "The r²SCAN gap changes by −10 meV when squeezed and by +11 meV when stretched, so dE/d ln V is 0.53 eV and dE/dP is −6.2 meV per GPa.", "The least direct gap changes by −2 meV when squeezed and by +3 meV when stretched, so its dE/d ln V is 0.13 eV and its dE/dP is −1.5 meV per GPa.", "The integral of the spin density's size, which is 0.33 μB per atom, changes by −0.98% when squeezed and by +0.88% when stretched, so d ln m/d ln V is 0.47.", "A slope of under 1 eV in the volume is within the method's error, so even its sign is unsure.", "Spin–orbit coupling more than halves the gap in r²SCAN, so these values, which leave it out, may be far off.", "The remaining notes are on the crystal's structure and ground state.", "Without a U, the gap in r²SCAN of a compound with moments on an open d shell can be several times too narrow.", "The two runs' gaps are 0.11 eV with the coupling and 0.57 eV without it. The gap with the coupling is given as it stands, so its difference from the ground state's own gap includes the change of PAW data.", "With spin–orbit coupling, Ir's spin density can point many ways within each atom, and r²SCAN has no unique form for that. The run with it takes the locally collinear form, which follows the spin's direction at each point. The gap and Ir's spin can depend strongly on that choice, and on the code. The projected form, which is the DFT code's default and takes only the spin along one axis, tends to give narrower gaps, and the multicollinear form wider ones. None is known to be the most accurate."]}, "run_times": {"this_property": ["r²SCAN relaxation in a fixed cell, 5 runs (18 atoms, 196 k-points, spin-polarised): from 26 s (2 steps) to 43 s (4 steps) on 16 vCPUs (AMD EPYC), summing to 2.6 min.", "r²SCAN single point with band energies, 3 runs (18 atoms, 196 k-points, bands at 32 k-points, spin-polarised): 22 to 37 s each on 16 vCPUs (AMD EPYC), summing to 84 s.", "Together these used 64 vCPU-minutes."]}}